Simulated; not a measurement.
{"material": "amorphous SiO₂/largely crystalline HfO₂ with an oxide layer of 75% Nd and 25% Sr", "family": "dipole layers between amorphous silica and largely crystalline hafnia", "design": {"dopant": "Nd", "codopant": "Sr", "share": 25}, "added_cations_1e14_per_cm2": {"Nd": 5.44, "Sr": 1.81}, "method": "Learned potentials made this structure. NEP89 quenched the two films, and PET-MAD relaxed them, and then, with every mass set to 25 u, melted the middle of the stack at 5000 K, held it at 3200 K for 4.5 ps, cooled it to 1400 K in 9 ps and then to 100 K, and relaxed it. r²SCAN in our DFT code at 500 eV (PAW, Γ point, dipole correction) then relaxed it for up to 12 steps, towards 0.12 eV/Å. Atoms tagged 0 stayed where the potentials put them, and those tagged 2 moved as one body. The undoped stacks' and crystalline oxides' values were calculated beforehand in our DFT code, with the same PAW files. A threshold shift is the vacuum step of a blank, which is the same stack with a layer of HfO₂, less this stack's. The learned potential is poor for open 4f shells, so it melted La in place of Nd, and only the DFT relaxation tells the two apart. There Nd is trivalent, with its 4f electrons held in the core, so their levels are left out of the gap.", "check_against_measurements": "This method missed its check: for six elements, differences between mean shifts were 0.32 V off, where 0.25 was allowed and predicting no change gives 0.44. That supports a large change's direction, and not its size. The other quantities are unchecked. No measured shift was compared for Nd. Measured with Sr alone, in other stacks: the most negative of five caps of unknown dose (Kirsch et al., Applied Physics Letters, 2008), whose shifts were 0.25 to 0.6 V in size (Sivasubramani et al., VLSI Symposium 2007).", "limits": "There is no silicon channel, gate metal or fixed charge, and the layer was put at the interface by hand. The potentials have no explicit long-range electrostatics. PET-MAD's energies favour large dipoles more than r²SCAN's do, so it probably exaggerates differences between layers. The slab's free faces can set its gap. The melt's height is fixed by an assumed volume for each oxide, which the added thickness mostly repeats.", "note": "This is one small glass. Its step scatters from glass to glass by 0.6 to 1.2 V, depending on the layer, so only the mean of many is a prediction. A state's shares are as our DFT code divides it among the atoms, and another division would give other shares.", "caution": "Some of these results are doubtful; see the notes after them.", "zero_of_the_shifts": "The blank only adds HfO₂ to HfO₂, which should shift nothing, yet its vacuum step lies 0.26 ± 0.05 V from that of the stack with no layer, for an unknown cause. So the zero of these shifts is unsure by about that much, and those from the blank were mostly more negative than the measured ones.", "threshold_shift_of_all_cells_V": {"mean": -0.916, "standard_error": 0.079, "cells": 127, "mean_from_the_stack_with_no_layer": -0.652}, "r2SCAN": {"vacuum_step_hafnia_less_silica_eV": 0.262, "slab_gap_eV": 3.674, "highest_filled_state_shares": {"O": 0.95, "Si": 0.0, "Hf": 0.05, "Nd": 0.0, "Sr": 0.0}, "lowest_empty_state_shares": {"O": 0.59, "Si": 0.12, "Hf": 0.01, "Nd": 0.27, "Sr": 0.01}, "threshold_shift_V": -1.879, "largest_force_left_eV_per_angstrom": 0.093, "dopants": {"Nd": {"effective_coordination_number": 4.79, "oxygen_bond_angstrom": 2.352, "share_of_its_oxygens_on_Si": 0.35, "share_of_its_oxygens_on_Hf": 0.65}, "Sr": {"effective_coordination_number": 5.47, "oxygen_bond_angstrom": 2.542, "share_of_its_oxygens_on_Si": 0.73, "share_of_its_oxygens_on_Hf": 0.36}}, "Si_O_Si_bridges": 43, "oxygens_on_one_Si": 10, "O_O_bonds": 0}, "structure_from_the_learned_potentials": {"cell_angstrom": [10.5, 10.5, 29.0], "elements": "O O O O Si O Si O O O O O Si O O Si Si Si O Si Si O O O Si O Si O O Si O O O Si O O O O O Si Si O O Si O O O O O Si Si O O O O O O Si Si O Si O O O Si Si O O Si O O Si O O Hf Hf O O O O O O O O O Hf Hf O Hf O Hf Hf Hf Hf O O Hf O Hf O O O O O O O O Hf Hf O Hf Hf Hf O O O Hf O O O O O O Hf O Hf O O O O O O Hf Hf O O O Hf O O O O Hf Hf Nd O Nd O O O Nd Nd O O Nd Sr O O O Nd O Sr O", "tags": "1011000011011110101110010000111011011111000100010111010000001110010100101121121211222112121112222122121112122222112222212112111112122121111222121111111111111111111", "positions_angstrom": [[4.533, 8.652, 9.424], [8.443, 6.073, 7.632], [10.108, 6.958, 15.127], [6.061, 3.465, 14.207], [9.724, 2.888, 8.113], [2.887, 0.908, 7.818], [4.263, 3.494, 6.786], [10.034, 6.24, 5.622], [0.522, 9.451, 10.008], [0.276, 0.997, 13.984], [4.219, 4.968, 6.119], [10.101, 6.598, 9.855], [3.532, 1.766, 9.082], [4.2, 6.153, 10.455], [1.649, 5.381, 11.25], [7.697, 0.242, 5.643], [3.042, 2.528, 11.905], [8.454, 5.959, 5.999], [8.223, 0.722, 11.617], [3.256, 5.509, 11.618], [8.063, 4.865, 11.617], [3.634, 6.554, 7.98], [2.22, 6.694, 5.816], [1.86, 2.856, 13.028], [1.938, 1.7, 6.731], [7.77, 4.581, 5.408], [6.352, 8.117, 5.902], [4.83, 7.526, 5.758], [7.838, 5.469, 10.103], [5.255, 9.859, 10.24], [7.875, 3.269, 11.462], [3.028, 2.708, 6.03], [8.893, 8.773, 8.805], [9.073, 5.639, 9.035], [8.655, 2.882, 6.926], [9.156, 2.013, 9.385], [7.054, 5.475, 12.721], [3.793, 3.986, 11.824], [2.603, 2.123, 10.378], [0.256, 2.463, 13.327], [7.491, 9.409, 8.286], [9.236, 10.458, 5.199], [0.541, 7.594, 7.717], [1.504, 8.66, 11.064], [6.641, 9.567, 5.17], [3.904, 3.24, 8.378], [10.012, 4.357, 8.748], [6.803, 9.81, 9.666], [6.643, 8.289, 7.485], [3.696, 7.281, 9.415], [8.895, 2.042, 11.008], [2.41, 9.503, 12.02], [7.672, 0.173, 7.277], [0.459, 7.694, 11.938], [0.144, 10.117, 7.484], [0.609, 8.67, 5.316], [5.844, 3.1, 6.614], [0.024, 8.908, 8.565], [0.727, 7.261, 6.116], [7.322, 1.73, 5.091], [0.258, 6.19, 11.306], [3.943, 1.49, 12.688], [2.248, 7.698, 9.992], [1.306, 0.767, 5.559], [0.179, 10.134, 5.854], [6.679, 4.925, 14.278], [0.671, 2.4, 7.532], [9.572, 5.367, 12.036], [3.73, 6.478, 6.383], [7.495, 7.1, 5.357], [4.698, 0.802, 9.708], [7.357, 3.101, 5.997], [10.397, 2.12, 20.312], [4.583, 1.967, 20.295], [7.446, 7.118, 23.481], [5.466, 3.704, 19.393], [4.686, 10.438, 14.735], [8.593, 1.869, 23.909], [8.157, 10.032, 18.77], [8.92, 3.62, 22.096], [7.391, 2.886, 19.202], [4.929, 5.396, 20.297], [3.343, 5.365, 23.907], [0.946, 3.616, 21.903], [0.907, 8.868, 23.862], [4.024, 0.148, 19.444], [10.029, 5.069, 15.613], [8.595, 8.867, 23.909], [9.402, 3.572, 19.048], [6.194, 3.621, 21.896], [5.35, 10.004, 16.489], [7.577, 1.184, 17.956], [3.961, 7.086, 19.516], [7.446, 3.619, 23.483], [3.349, 8.872, 23.906], [6.153, 8.87, 23.85], [4.785, 8.871, 22.376], [5.9, 4.597, 17.676], [10.037, 8.869, 22.387], [3.348, 1.869, 23.905], [9.443, 1.804, 17.893], [3.665, 3.619, 22.088], [2.222, 8.358, 19.275], [5.525, 0.735, 18.217], [3.51, 6.621, 17.529], [3.669, 7.119, 22.096], [0.969, 3.7, 18.661], [4.785, 1.871, 22.376], [7.449, 0.118, 23.482], [0.904, 1.87, 23.864], [10.036, 1.87, 22.388], [2.198, 3.617, 23.486], [2.138, 8.286, 17.023], [9.875, 5.4, 20.2], [8.918, 7.122, 22.091], [6.148, 5.37, 23.853], [2.198, 7.119, 23.487], [6.195, 7.117, 21.894], [0.948, 7.122, 21.902], [5.769, 7.257, 18.591], [3.668, 0.122, 22.089], [9.339, 4.538, 17.369], [5.961, 8.214, 16.003], [2.203, 0.118, 23.488], [4.715, 8.916, 20.261], [0.688, 6.946, 19.744], [7.598, 8.87, 13.699], [2.25, 1.088, 19.473], [2.329, 5.729, 19.85], [0.901, 5.373, 23.854], [5.499, 5.917, 14.891], [8.591, 5.372, 23.906], [4.782, 5.368, 22.378], [6.455, 6.342, 16.892], [6.152, 1.872, 23.849], [9.984, 8.556, 20.219], [3.497, 3.628, 18.652], [2.061, 2.965, 20.087], [3.459, 6.294, 12.984], [8.921, 0.119, 22.096], [0.947, 0.118, 21.907], [6.196, 0.118, 21.896], [2.23, 5.025, 17.738], [10.032, 5.372, 22.382], [7.568, 8.033, 19.75], [10.265, 2.395, 11.763], [4.897, 8.024, 13.813], [7.855, 5.32, 15.314], [0.869, 6.642, 17.739], [0.532, 9.446, 16.939], [8.931, 8.668, 15.83], [0.127, 0.064, 19.09], [7.152, 0.441, 16.141], [3.576, 9.762, 17.566], [8.206, 8.96, 11.731], [6.325, 1.225, 13.405], [2.844, 8.459, 15.158], [10.043, 3.607, 14.196], [5.543, 9.526, 11.782], [2.36, 0.02, 14.067], [1.63, 4.655, 15.894], [3.629, 4.318, 14.5], [8.123, 7.247, 17.536]]}, "structure_after_r2SCAN": {"cell_angstrom": [10.5, 10.5, 29.0], "elements": "O O O O Si O Si O O O O O Si O O Si Si Si O Si Si O O O Si O Si O O Si O O O Si O O O O O Si Si O O Si O O O O O Si Si O O O O O O Si Si O Si O O O Si Si O O Si O O Si O O Hf Hf O O O O O O O O O Hf Hf O Hf O Hf Hf Hf Hf O O Hf O Hf O O O O O O O O Hf Hf O Hf Hf Hf O O O Hf O O O O O O Hf O Hf O O O O O O Hf Hf O O O Hf O O O O Hf Hf Nd O Nd O O O Nd Nd O O Nd Sr O O O Nd O Sr O", "tags": "1011000011011110101110010000111011011111000100010111010000001110010100101121121211222112121112222122121112122222112222212112111112122121111222121111111111111111111", "positions_angstrom": [[4.543, 8.668, 9.388], [8.443, 6.073, 7.632], [10.306, 6.944, 14.958], [6.215, 3.46, 14.168], [9.724, 2.888, 8.113], [2.887, 0.908, 7.818], [4.263, 3.494, 6.786], [10.034, 6.24, 5.622], [0.509, 9.475, 9.994], [0.464, 0.911, 13.958], [4.219, 4.968, 6.119], [10.132, 6.609, 9.85], [3.553, 1.755, 9.078], [4.232, 6.182, 10.427], [1.715, 5.44, 11.28], [7.697, 0.242, 5.643], [3.148, 2.528, 11.87], [8.454, 5.959, 5.999], [8.321, 0.688, 11.584], [3.333, 5.536, 11.621], [8.14, 4.848, 11.595], [3.634, 6.554, 7.98], [2.22, 6.694, 5.816], [1.991, 2.793, 13.018], [1.938, 1.7, 6.731], [7.77, 4.581, 5.408], [6.352, 8.117, 5.902], [4.83, 7.526, 5.758], [7.872, 5.461, 10.093], [5.271, 9.842, 10.248], [8.004, 3.248, 11.455], [3.028, 2.708, 6.03], [8.892, 8.757, 8.786], [9.097, 5.65, 9.033], [8.655, 2.882, 6.926], [9.199, 1.99, 9.371], [7.112, 5.468, 12.661], [3.855, 3.999, 11.77], [2.634, 2.118, 10.367], [0.392, 2.376, 13.307], [7.491, 9.409, 8.286], [9.236, 10.458, 5.199], [0.541, 7.594, 7.717], [1.521, 8.7, 11.033], [6.641, 9.567, 5.17], [3.904, 3.24, 8.378], [10.012, 4.357, 8.748], [6.818, 9.816, 9.663], [6.643, 8.289, 7.485], [3.701, 7.301, 9.404], [9.003, 2.012, 11.001], [2.462, 9.575, 11.917], [7.672, 0.173, 7.277], [0.478, 7.74, 11.908], [0.144, 10.117, 7.484], [0.609, 8.67, 5.316], [5.844, 3.1, 6.614], [0.024, 8.908, 8.565], [0.727, 7.261, 6.116], [7.322, 1.73, 5.091], [0.309, 6.219, 11.307], [4.108, 1.505, 12.605], [2.246, 7.728, 9.953], [1.306, 0.767, 5.559], [0.179, 10.134, 5.854], [6.83, 4.923, 14.231], [0.671, 2.4, 7.532], [9.643, 5.36, 12.016], [3.73, 6.478, 6.383], [7.495, 7.1, 5.357], [4.721, 0.785, 9.693], [7.357, 3.101, 5.997], [10.663, 2.12, 20.123], [4.746, 2.002, 20.101], [7.716, 7.142, 23.279], [5.702, 3.709, 19.207], [4.887, 10.425, 14.623], [8.864, 1.893, 23.707], [8.388, 10.07, 18.603], [9.19, 3.644, 21.894], [7.642, 2.901, 19.035], [5.169, 5.391, 20.102], [3.613, 5.389, 23.704], [1.216, 3.64, 21.701], [1.177, 8.892, 23.66], [4.248, 0.169, 19.265], [10.228, 5.074, 15.491], [8.865, 8.891, 23.707], [9.654, 3.598, 18.911], [6.464, 3.645, 21.694], [5.607, 10.042, 16.364], [7.843, 1.229, 17.776], [4.22, 7.106, 19.355], [7.716, 3.643, 23.28], [3.619, 8.896, 23.703], [6.423, 8.894, 23.648], [5.055, 8.895, 22.174], [6.147, 4.6, 17.507], [10.307, 8.893, 22.185], [3.618, 1.893, 23.703], [9.707, 1.832, 17.717], [3.935, 3.643, 21.886], [2.463, 8.396, 19.093], [5.778, 0.772, 18.07], [3.757, 6.658, 17.357], [3.94, 7.143, 21.894], [1.217, 3.735, 18.513], [5.055, 1.895, 22.173], [7.719, 0.142, 23.28], [1.174, 1.894, 23.662], [10.307, 1.894, 22.186], [2.469, 3.641, 23.284], [2.363, 8.32, 16.884], [10.12, 5.441, 20.012], [9.188, 7.146, 21.889], [6.418, 5.394, 23.651], [2.469, 7.143, 23.284], [6.466, 7.141, 21.692], [1.218, 7.146, 21.7], [6.054, 7.225, 18.497], [3.938, 0.146, 21.887], [9.546, 4.604, 17.261], [6.166, 8.228, 15.927], [2.473, 0.142, 23.285], [4.971, 8.946, 20.06], [0.933, 6.982, 19.56], [7.76, 8.836, 13.654], [2.464, 1.079, 19.184], [2.579, 5.771, 19.658], [1.171, 5.397, 23.652], [5.669, 5.92, 14.847], [8.861, 5.396, 23.703], [5.052, 5.392, 22.176], [6.704, 6.369, 16.797], [6.423, 1.896, 23.647], [10.228, 8.593, 20.014], [3.735, 3.643, 18.437], [2.323, 2.931, 19.888], [3.625, 6.3, 12.976], [9.191, 0.143, 21.894], [1.217, 0.142, 21.704], [6.466, 0.142, 21.694], [2.462, 5.055, 17.585], [10.303, 5.396, 22.179], [7.852, 8.079, 19.594], [10.394, 2.304, 11.736], [5.081, 8.004, 13.823], [8.052, 5.318, 15.197], [1.111, 6.677, 17.554], [0.734, 9.458, 16.802], [9.174, 8.665, 15.72], [0.338, 0.089, 18.92], [7.393, 0.48, 15.954], [3.829, 9.777, 17.392], [8.262, 8.964, 11.649], [6.534, 1.225, 13.407], [3.032, 8.507, 14.989], [10.163, 3.528, 14.136], [5.598, 9.431, 11.765], [2.592, 0.043, 13.943], [1.815, 4.643, 15.757], [3.826, 4.283, 14.442], [8.385, 7.311, 17.409]]}, "notes_on_the_results": {"known_limit": "Where our DFT code holds a lanthanide's 4f shell in the core, it uses pslibrary's PAW files with an added f projector. That projector was set by agreement with VASP, so a repeat in VASP isn't wholly independent. "}, "run_times": ["melt and quench of 2 cells with the learned potential PET-MAD, 64 runs (163 atoms): 2,033 to 6,012 s each on 4 vCPUs (AMD EPYC, Intel Xeon).", "r²SCAN relaxation in our DFT code, 127 runs (163 atoms): 137 to 803 s each on 16 vCPUs (AMD EPYC, Intel Xeon).", "HSE06 single point in our DFT code, 4 runs (163 atoms): 498 to 912 s each on 16 vCPUs (AMD EPYC, Intel Xeon)."]}